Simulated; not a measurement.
{"formula": "Na5PaTe5", "space_group": "C2/m", "property": "orbital make-up of the electronic states", "method": {"name": "r²SCAN+rVV10, with Löwdin's projections of the states", "program": "our DFT code", "known_error": "In our tests on 61 crystals, our DFT code and VASP agreed within 0.05 eV on a centre and 1 point on a share nine times in ten, but another choice of orbitals often changes a share by 10 to 60% of itself, and typically moves a centre by 0.1 eV, or by 0.3 for an early metal's d and 0.7 for a metal's p."}, "notes": ["Our DFT code projects the states on free atoms' orbitals, made orthogonal by Löwdin's method, and our own script averages over energy, so counts and shares are approximate.", "A shell's centre is the mean energy of the middle 80% of its filled states, over all its element's atoms, and its marks are the means around their 10% and 90% points. Its count includes its share of the bonds, so a formally empty shell has one too.", "Energies are from the valence-band top, and states are counted down to −12 eV, or −17 for Pa 6d, Te 5s and Te 5p. A shell may have gaps between its marks, so its centre is a mean and needn't be a level. Weight in a distant band can pull a mark far out, and the centre too.", "In reality the 5f states of Pa are much changed by spin–orbit coupling and by correlation, which are left out, so their figures are only a rough guide.", "The shares of the highest filled and the lowest empty state are means over any states that are degenerate with them. Those within 0.3 eV can differ, since a flatter band nearby can outweigh that state.", "The rest of the states lies in shells that aren't named, such as most elements' outer s, or in no orbital, as between the atoms. Most metals' empty p shells aren't projected on, so their neighbours' counts and shares take in part of that weight.", "The d shell of Pa is wide enough to take in part of the neighbours' states, so its weight in the filled states can be too high.", "These states are calculated without spin–orbit coupling, which would split Te 5p.", "The remaining notes are on the crystal's structure and ground state.", "Few compounds of Pa have been made, so a missing competing phase is likelier than usual.", "Without spin–orbit coupling, a narrow gap in r²SCAN+rVV10 of a compound of Sb, Te, Hg or Tl can be too wide as well as too narrow.", "With spin–orbit coupling a gap in r²SCAN+rVV10 is usually too narrow, so it needn't be nearer the real one than the gap without."], "structure": {"cell": {"a": 14.705, "b": 6.123, "c": 8.819, "beta": 108.28}, "sites": [["Na", "2a", 0, 0, 0], ["Na", "4i", 0.3093, 0, 0.1738], ["Na", "4i", 0.3167, 0, 0.6417], ["Pa", "2c", 0, 0, 0.5], ["Te", "2d", 0, 0.5, 0.5], ["Te", "4i", 0.146, 0, 0.3289], ["Te", "4i", 0.1553, 0, 0.8176]], "relaxed_in": "r²SCAN+rVV10", "starting_structure": "a calculated one from the Alexandria database"}, "values": {"filled_shells": {"Pa 6d": {"electrons_per_atom": 2.8, "centre_eV": null, "lower_mark_eV": null, "upper_mark_eV": -1.3}, "Pa 5f": {"electrons_per_atom": 1.7, "centre_eV": -0.85, "lower_mark_eV": -1.7, "upper_mark_eV": -0.4}, "Te 5s": {"electrons_per_atom": 1.7, "centre_eV": -9.84, "lower_mark_eV": -10.3, "upper_mark_eV": -9.4}, "Te 5p": {"electrons_per_atom": 4.8, "centre_eV": -1.39, "lower_mark_eV": -2.6, "upper_mark_eV": -0.3}}, "shares_within_0.3_eV_of_the_valence_band_top_percent": {"Te 5p": 94, "Pa 5f": 4, "Pa 6d": 1, "the rest": 2}, "shares_within_0.3_eV_of_the_conduction_band_bottom_percent": {"Pa 5f": 93, "Te 5p": 4, "Pa 6d": 1, "the rest": 1}, "shares_of_the_highest_filled_state_percent": {"Te 5p": 96, "Pa 5f": 1, "Pa 6d": 1, "the rest": 1}, "shares_of_the_lowest_empty_state_percent": {"Pa 5f": 97, "Te 5p": 1, "the rest": 1}}, "ground_state": {"method": "r²SCAN+rVV10", "program": "our DFT code", "energy_above_hull_meV_per_atom": 48, "magnetic_order": "none"}, "notes_on_the_results": {"notes": ["Part of Pa 6d lies far down, among the s bands, which pull its lower mark down to −9.9 eV, and can pull its centre too, which comes out at −3.03 eV, so neither is given as a value."]}, "run_times": {"this_property": ["Our DFT code, r²SCAN+rVV10 single point with density of states (11 atoms, 75 k-points, 700-point k-mesh for the density of states): 95 s on 16 vCPUs (Intel Xeon)."]}}